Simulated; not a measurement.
{"material": "amorphous Al₅₆Hf₂₉La₁₅ oxynitride with 13% N", "nominal_atomic_percent": {"Al": 22.01, "Hf": 11.4, "La": 5.89, "N": 7.89, "O": 52.81}, "how_its_cells_were_made": "The learned potential PET-MAD-S 1.6 cooled 6 melts of about 100 atoms (starting temperature 4100 to 4400 K) at 90 to 98 K/ps, with its pressure corrected to DFT's, to 45% of their starting temperature, and then to 300 K in a few ps. VASP, in r²SCAN+rVV10 without spin, then relaxed each glass's atoms and volume at 0 K. Springs kept the hot anions from pairing. So fast a quench leaves more disorder than a real glass has, and the composition may really crystallise or unmix.", "cell": "Number 6 of 6. One cell's values scatter about the glass's.", "atoms_in_the_cell": {"Al": 22, "Hf": 12, "La": 6, "N": 8, "O": 54}, "structure": {"method": "A learned potential's quench, last relaxed in r²SCAN+rVV10 by our DFT code.", "cubic_cell_side_angstrom": 10.803, "positions_angstrom": {"Al": [[6.36, 9.32, 10.35], [8.32, 0.69, 9.47], [0.63, 2.55, 1.9], [2.22, 2.03, 3.84], [7.84, 9.86, 4.81], [0.24, 0.52, 10.12], [6.78, 2.61, 0.39], [5.79, 5.37, 6.92], [0.41, 8.1, 1.99], [4.25, 2.68, 6.44], [1.32, 5.35, 1.27], [10.08, 7.46, 10.43], [2.51, 2.47, 8.83], [10.09, 2.5, 8.53], [5.64, 7.62, 4.6], [1.76, 8.58, 9.38], [7.06, 3.08, 8.41], [9.84, 5.12, 2.94], [2.21, 0.16, 6.9], [5.05, 1.22, 9.11], [6.03, 9.69, 2.43], [2.4, 7.22, 6.06]], "Hf": [[8.3, 5.12, 5.64], [9.12, 4.27, 0.1], [3.41, 4.98, 4.51], [3.97, 4.02, 1.34], [10.61, 9.54, 7.22], [3.45, 5.78, 9.4], [9.81, 2.23, 5.17], [7.65, 7.16, 2.25], [10.06, 7.6, 4.78], [4.6, 10.67, 4.65], [6.57, 6.13, 9.96], [1.41, 9.85, 4.35]], "La": [[6.48, 2.63, 3.55], [2.98, 0.19, 1.13], [5.01, 8.46, 7.65], [0.61, 5.23, 7.53], [4.02, 7.47, 1.61], [9.06, 0.02, 1.95]], "N": [[7.23, 4.02, 10.09], [0.59, 0.23, 5.95], [7.66, 9.08, 3.09], [2.88, 0.38, 3.64], [4.85, 5.54, 0.23], [5.18, 6.1, 8.41], [0.98, 8.28, 5.68], [10.76, 4.18, 1.59]], "O": [[10.51, 3.04, 6.86], [2.37, 4.61, 0.06], [3.59, 1.71, 10.0], [8.01, 2.35, 1.62], [8.82, 6.25, 10.25], [8.4, 1.92, 8.03], [4.79, 8.9, 3.45], [2.82, 3.1, 5.06], [0.92, 1.75, 9.0], [7.94, 3.15, 5.26], [1.75, 9.75, 8.05], [7.81, 10.28, 10.71], [5.15, 9.74, 0.89], [9.71, 6.3, 6.38], [7.3, 4.55, 7.37], [4.75, 4.18, 3.19], [1.35, 9.93, 10.52], [4.0, 7.02, 5.24], [2.69, 4.13, 8.31], [3.18, 7.77, 10.11], [0.02, 6.66, 3.05], [5.24, 10.27, 9.06], [5.93, 0.44, 3.14], [2.01, 8.81, 2.38], [2.42, 2.63, 2.13], [9.54, 1.75, 10.26], [3.09, 1.59, 7.35], [2.53, 7.0, 7.81], [2.67, 5.52, 2.51], [6.72, 8.12, 9.07], [0.4, 1.98, 3.62], [8.57, 0.65, 4.45], [9.83, 10.55, 8.83], [0.77, 6.89, 0.56], [5.95, 6.7, 3.11], [5.13, 1.61, 5.37], [8.53, 6.38, 4.04], [4.72, 4.36, 6.0], [10.24, 4.13, 9.25], [0.5, 1.0, 1.09], [6.21, 9.28, 5.52], [8.41, 5.28, 1.84], [9.71, 8.48, 1.04], [6.67, 1.52, 9.81], [1.8, 5.65, 5.5], [9.06, 9.06, 5.87], [5.26, 2.53, 1.21], [6.55, 6.47, 5.77], [6.55, 7.69, 0.66], [0.11, 7.91, 8.92], [9.92, 4.22, 4.44], [3.33, 9.86, 6.01], [5.4, 2.53, 7.91], [10.53, 9.26, 3.42]]}}, "density": {"method": "The volume that VASP's r²SCAN+rVV10 gave after the learned potential's quench.", "known_error": "It was 4% from the measured density (root mean square) in 45 oxide glasses and dense films.", "g_per_cm3": 5.99}, "thermal_conductivity": {"method": "Calculated by the harmonic theory of Allen and Feldman, in r²SCAN+rVV10 without spin, by our plane-wave PAW DFT code. That relaxed the cell's atoms again at its volume, to 0.003 eV/Å, and found its force constants by perturbation theory, at 500 eV and Γ. They were interpolated to 4×4×4 wavevectors, with the long-ranged forces of the Born charges. A mode's diffusivity sums its couplings to the others by the heat flux, and we gave that sum's delta function a Gaussian's standard deviation of 1.3 meV, which is four spacings of the lower half of the modes. The modes have Bose–Einstein statistics, and the structure is frozen at every temperature. Anharmonicity, the long free paths of sound waves, any electrons' heat and a film's interfaces are left out.", "known_error": "It usually reads low, and it failed its check on films. For about 55 bulk oxide glasses at room temperature, it gave a median 0.8 of the measured value, and 0.65 to 1.1 for eight in ten. About a quarter of those were measured as diffusivities, which we multiplied by our own heat capacities. For 19 oxide and nitride films the median was 0.8 too, but that range was 0.5 to 1.6, and it predicted the changes between one laboratory's films no better than assuming none. In–Zn and In–Ga–Zn oxides read 0.45 to 0.75, and no oxide of Hf or Zr could be checked. Other temperatures are nearly unchecked, and the cold values can be much lower still, as Si₃N₄'s was at 100 K.", "cautions": ["Some of these results are doubtful; see the notes after them."], "at_300_k_w_per_m_k": 0.826, "along_x_y_and_z_at_300_k_w_per_m_k": [0.799, 0.84, 0.839], "by_temperature_w_per_m_k": {"100 K": 0.361, "150 K": 0.525, "200 K": 0.655, "250 K": 0.753, "300 K": 0.826, "400 K": 0.919, "500 K": 0.972, "600 K": 1.0}, "notes_on_the_results": {"cautions": ["In this cell, some interpolated modes away from Γ are imaginary, and are left out."]}}, "dielectric_response": {"method": "Perturbation theory in r²SCAN+rVV10 by our DFT code, on a shifted 2×2×2 mesh, with the ions' part from the harmonic modes at Γ. One soft mode can dominate that part in a cell.", "known_error": "These weren't themselves checked against measurements. In 356 oxide cells both constants were a median 2% above those of a method in VASP, whose static constant erred by about 25% against measured oxides. That one was 1.6 to 1.8 times too high for five of nine films with much La or Zr, and only 0.4 to 0.6 of the four highest measured constants, those of Nb₂O₅, SrTa₂O₆, LaLuO₃ and a bismuth borate.", "electronic_dielectric_constant": 3.82, "static_dielectric_constant": 18.1, "mean_born_charges_e": {"Al": 2.81, "Hf": 4.55, "La": 4.12, "N": -2.72, "O": -2.21}}, "run_times": ["r²SCAN+rVV10 relaxation, perturbation theory with a field and Allen–Feldman sums in our DFT code (102 atoms): 563 s on 16 vCPUs (AMD EPYC)."]}